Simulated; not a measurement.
{"title": "First ligand exchange, on hydroxylated α-Al₂O₃(0001), with 15.3 bridging OH per nm²: SnI₄ binds at O–H and loses I as HI", "sort": "first ligand exchange", "process": "Steps of this sort occur in a precursor's half-cycle of atomic layer deposition. These molecules and this surface are one of many combinations that were calculated for comparison, and need not be a working process.", "equation": "O–H* + SnI₄ → O–SnI₃* + HI", "notation": "A star marks what is bound to the surface.", "surface": "hydroxylated α-Al₂O₃(0001), with 15.3 bridging OH per nm²", "molecules": ["SnI₄, tin tetraiodide", "HI, hydrogen iodide"], "series": [{"series": "on several surfaces: SnI₄ binds at X–H and loses I as HI", "what_changes": "the surface", "here": "hydroxylated α-Al₂O₃(0001), with 15.3 bridging OH per nm²"}, {"series": "on hydroxylated α-Al₂O₃(0001), with 15.3 bridging OH per nm²: MI₄ binds at O–H and loses I as HI", "what_changes": "the central atom M", "here": "Sn"}, {"series": "on hydroxylated α-Al₂O₃(0001), with 15.3 bridging OH per nm²: SnL₄ binds at O–H and loses L as HL", "what_changes": "the ligand L", "here": "I"}], "method": {"slab": "The slab was cut from the bulk crystal, with 4 Al–O₃–Al layers, of which the lowest is held. Each outer Al was replaced by three H. Its back is bare and relaxed. The cell has r²SCAN+rVV10's own lattice constants. For this record DFT relaxed all but the 35 held atoms of the slab's 154 (Al₄₉H₂₁O₈₄), in a periodic cell of 12.58 by 12.58 Å at 120° (1.37 nm²) that is 27.5 Å high. Any DFT that went into making the slab beforehand, as for its lattice constants, was done in our DFT code, another plane-wave PAW code.", "dft": "Plane-wave PAW DFT in VASP 6.6.1, with a cutoff of 500 eV, the Γ point alone, Gaussian smearing of 0.01 eV and a dipole correction. Each gas is one molecule in a box, at the same cutoff. The PAW datasets are VASP's Al, H_GW, I, O_GW_new and Sn_d, whose projectors are applied in real space on slabs. Structures were converged on r²SCAN+rVV10's own forces, to 0.03 eV/Å unless a doubt says otherwise, by our optimiser, in which a learned potential only chooses the next point, or for some of this step's minima by a preconditioned L-BFGS on DFT's forces alone. Each energy is then a single point from a fresh start, with its total moment held at a whole number. Where a closed shell on a slab had orbitals that polarise easily, or a narrow gap, a start with opposed moments was tried too, and a triplet if that won, if the gap was narrow or, in r²SCAN+rVV10, if one atom had filled and empty levels close together. A molecule with a small gap was tried at other total moments. Other methods began from r²SCAN+rVV10's moments, and on a slab kept an open shell's total. The lowest state is given, and that search can miss a lower one. The values in HSE06-D3(BJ), rev-vdW-DF2 and RPBE are such single points on r²SCAN+rVV10's structures, and not those methods' own minima or saddles. RPBE has no dispersion term, so can put a state that dispersion binds, as it does a large adsorbed molecule, far too high. Short launches in RPBE start each run, seed its spins, and print the charges of r²SCAN+rVV10's orbitals, which they then hold still. Their energies and forces, of which VASP can warn, aren't used.", "search": "Paths were searched with the potential PET-MAD (PET-MAD-S 1.6, learned from r²SCAN without spin), with D3(BJ) added. From 28 choices of reacting atoms it relaxed 215 poses with the bonds half made, tried to climb from 42 of them to saddles, and drove the bonds from 20 other starts, and found 16 paths, repeats included. The choices were of these sorts: at an OH bonded to two Al, with that group's own hydrogen; at an OH bonded to two Al, with the proton of a neighbour, an OH bonded to two Al; at an OH bonded to two Al, with that group's own hydrogen, from a start that also touches an OH bonded to two Al. A second learned potential made 159 further searches for saddles and relaxed 200 poses of the adsorbed gas. The path that is given began as the second potential's proposal. 7 of the lowest paths were then tried in DFT. The record gives one that runs downhill from the gas if there is one, and otherwise the lowest, preferring those without side reactions. Each saddle has a negative curvature in DFT, and was followed down on both sides. A lower path, or another reaction altogether, may exist. Any barrier between the gas and the path's start wasn't searched for in DFT. For the product, DFT also began from a like step's form, with this step's elements put in and relaxed on a learned potential.", "zero_point_terms": "They are harmonic, from the vibrations of 12 atoms at and around the reacting bonds, with all the others held. Each is for r²SCAN+rVV10's own states, and needn't suit a method whose value is between others. DFT's are from central differences of 0.03 Å, which soften the turning of an X–H, so that a free H₂'s or HF's reads up to about 200i cm⁻¹. "}, "known_errors": ["This sort of step missed our check against measurements. Against 4 measured apparent activation energies, of silanes with silica's OH and of water with Al–CH₃, with zero-point terms added, r²SCAN+rVV10 was off by 0.27 eV on average (31% of their mean size), and too low in 2. On the same structures the error was 0.26 eV (30%) in HSE06-D3(BJ), 0.28 eV (33%) in rev-vdW-DF2, 0.48 eV (56%) in RPBE. Of 5 differences over 0.3 eV between those cases, r²SCAN+rVV10 had the right sign in 3, and was off by 0.45 eV (55%) on average. One reference was measured in supercritical CO₂, and one is our slope through two measured rates. No barrier of a metal precursor, or on a nitride, was checked. As a rough test of energies, one molecule's ligand exchanges in r²SCAN+rVV10 released this share of a whole cycle's measured heat, which includes the film's condensation: 72% for Al₂O₃. These checks, and any counts of repeated searches, are from calculations in our DFT code, another code. On our DFT code's structures for 81 cases, VASP's barriers and energies differed from that code's by a mean 0.016 eV in r²SCAN+rVV10 (1.4% of their mean size), by 0.009 eV or less in HSE06-D3(BJ) and RPBE (under 1%), and by 0.031 eV in rev-vdW-DF2 (3%). In the 38 quickest of 64 cases that were repeated whole, r²SCAN+rVV10's values differed by a median 0.013 eV (1%). But three of those searches ended with another path or site, and had values up to fourfold, or 1.5 eV, apart.", "In 97 random steps of this kind, searched with one potential, a second search with twice the tries found a path more than 0.1 eV lower, or one with no barrier, in 16, where barriers averaged 0.9 eV. Three slower ones hadn't ended, and neither search can find a mechanism that wasn't among its routes.", "In our DFT code, a finer k-mesh moved barriers and reaction energies by under 0.01 eV on average (under 1%), and by 0.17 eV at most.", "Energies are electronic ones, extrapolated to no smearing, with no zero-point, thermal or entropy terms and no spin–orbit coupling. They hold for this slab and coverage, and the slab's size wasn't varied for this case."], "doubts": ["Some of these results are doubtful; see the notes after them."], "reacting_bonds": {"site_and_mechanism": "at an OH bonded to two Al, with the proton of a neighbour, an OH bonded to two Al", "bonds_to_form": ["H151–I157", "Sn155–O114"], "bonds_to_break": ["O128–H151"], "pairs_that_the_search_drew_together": ["H135–O128"], "bonds_free_to_break_or_stay": ["Sn155–I157", "O114–H135"]}, "outcome": "Three saddles were found on the path. After that the atoms had to be dragged into the product's bonding, and fell out of it when they were let go, so the path's end is no minimum. The path's largest rise is from the path's start to the products apart.", "values": [{"quantity": "barrier, for a part of the step", "definition": "The energy of saddle 1 less that of the path's start. It's the path's largest rise from a minimum to a later saddle. In rev-vdW-DF2 and RPBE, another of the path's saddles or minima gives a larger value, which is the one given.", "eV": {"r²SCAN+rVV10": 0.76, "HSE06-D3(BJ)": 0.71, "rev-vdW-DF2": 0.76, "RPBE": 1.6}, "agreement": "The slab's 3 methods with dispersion span 0.05 eV, or 7% of r²SCAN+rVV10's value.", "zero_point_term_to_add_eV": {"r²SCAN+rVV10": -0.02}}, {"quantity": "saddle's energy from the gas, for a part of the step", "definition": "The energy of saddle 1 less that of the reactants apart. It's negative where the saddle lies below the gas's level. In rev-vdW-DF2 and RPBE, another of the path's saddles or minima gives a larger value, which is the one given.", "eV": {"r²SCAN+rVV10": 0.09, "HSE06-D3(BJ)": -0.28, "rev-vdW-DF2": 0.1, "RPBE": 1.84}, "agreement": "The slab's 3 methods with dispersion disagree on the sign, and span 0.38 eV. RPBE, without dispersion, has the same sign as r²SCAN+rVV10.", "zero_point_term_to_add_eV": {"r²SCAN+rVV10": -0.01}}, {"quantity": "largest rise", "definition": "Each method's own largest rise from one state to a later one, between the reactants and the products, among the states that it calculated. In r²SCAN+rVV10 it's from the path's start to the products apart.", "eV": {"r²SCAN+rVV10": 0.91, "HSE06-D3(BJ)": 0.96, "rev-vdW-DF2": 0.96, "RPBE": 1.84}, "agreement": "The slab's 3 methods with dispersion span 0.05 eV, or 5% of r²SCAN+rVV10's value.", "zero_point_term_to_add_eV": {"r²SCAN+rVV10": -0.17}}, {"quantity": "adsorption energy", "definition": "The energy of the path's start less that of the reactants apart. It's negative where the gas binds, before it reacts. Places near the reacting sites were searched, and DFT also began from the lowest pose of a separate search over the whole face.", "eV": {"r²SCAN+rVV10": -0.67, "HSE06-D3(BJ)": -0.99, "rev-vdW-DF2": -0.66, "RPBE": 0.24}, "agreement": "The slab's 3 methods with dispersion agree on the sign, and span 0.33 eV, or 49% of r²SCAN+rVV10's value. RPBE, without dispersion, has the opposite sign to r²SCAN+rVV10.", "zero_point_term_to_add_eV": {"r²SCAN+rVV10": 0.01}}, {"quantity": "reaction energy", "definition": "The energy of the products apart less that of the reactants apart. It's negative where the step releases energy. The surface after was relaxed from this path's end, and may not be in its lowest form.", "eV": {"r²SCAN+rVV10": 0.23, "HSE06-D3(BJ)": -0.03, "rev-vdW-DF2": 0.3, "RPBE": 1.52}, "agreement": "The slab's 3 methods with dispersion lie on both sides of zero, and span 0.33 eV, or 143% of r²SCAN+rVV10's value. RPBE, without dispersion, has the same sign as r²SCAN+rVV10.", "zero_point_term_to_add_eV": {"r²SCAN+rVV10": -0.17}}, {"quantity": "reaction energy to the lowest product found", "definition": "The same equation's energy, to the lowest product found, which DFT relaxed from a form that this or a like step had reached. This case's series take this value. Its route or site, before it relaxed: with the Sn on three O, two of which keep their H. In it O114 is bonded to H135, Al110, Al100 and Sn155; O121 is bonded to Al107, Al100 and Sn155; O128 is bonded to H151, Al109, Al100 and Sn155; Sn155 is bonded to O121, O128, O114, I159, I158 and I157.", "eV": {"r²SCAN+rVV10": -0.49, "HSE06-D3(BJ)": -0.75, "rev-vdW-DF2": -0.38, "RPBE": 0.9}, "agreement": "The slab's 3 methods with dispersion agree on the sign, and span 0.37 eV, or 76% of r²SCAN+rVV10's value. RPBE, without dispersion, has the opposite sign to r²SCAN+rVV10."}], "notes": ["Where two minima follow each other on the path, the saddle between them wasn't located. They can differ in conformation or in bonding.", "No rate is given, since the barrier or the vibrations that were calculated don't support one.", "HSE06-D3(BJ)'s exact exchange is on VASP's coarser grid (PRECFOCK = Fast). "], "states": {"about": "All of these are r²SCAN+rVV10's, unless a key names another method. An atom's number is its place in the cell, and a bonded neighbour is any atom within about 1.3 times the sum of the covalent radii, which at a saddle can be a mere contact. Energies count from the surface before the step, with any arriving gas far away. An imaginary wavenumber is from DFT's curvature along a direction that the optimiser's model gave, so its size is roughly a lower limit. Stiff vibrations are the harmonic ones above 1300 cm⁻¹, of the atoms around the reacting bonds alone. A slab's gap and edges are those of the whole thin slab at its k-points, surface states and underside included, so they aren't the material's own. Where a molecule has no bound empty level, its LUMO is a state of its box. The dipole is the whole cell's, and is positive where its positive end is on top. Bader's charges are from VASP's smooth valence density, in basins that critic2 found, and in tests lay up to 0.23 e from those of our DFT code (about 6% of Si's, and 10% of H's). ", "in_order": [{"state": "the surface before the step", "is": "a minimum", "lengths_Å": {"O128–H151": 0.97, "H135–O128": 2.26, "O114–H135": 0.96}, "stiff_vibrations_per_cm": [3584, 3805], "bonded_neighbours_Å": {"O114": "H135 0.96, Al110 1.83, Al100 1.94", "O128": "H151 0.97, Al109 1.82, Al100 1.92", "H135": "O114 0.96", "H151": "O128 0.97"}, "bader_charges_e": {"O114": -1.45, "O128": -1.52, "H135": 0.61, "H151": 0.68}, "gap_eV": {"r²SCAN+rVV10": 4.96, "HSE06-D3(BJ)": 5.6}, "band_edges_from_the_vacuum_eV": {"r²SCAN+rVV10": {"highest_filled": -5.57, "lowest_empty": -0.6}, "HSE06-D3(BJ)": {"highest_filled": -6.36, "lowest_empty": -0.76}}, "dipole_e_Å": 0.85}, {"state": "the arriving gas", "is": "a molecule of SnI₄", "lengths_Å": {"Sn155–I157": 2.68}, "bonded_neighbours_Å": {"Sn155": "I158 2.68, I157 2.68, I159 2.68, I156 2.68", "I157": "Sn155 2.68"}, "bader_charges_e": {"Sn155": 1.27, "I157": -0.32}, "homo_lumo_gap_eV": {"r²SCAN+rVV10": 2.82, "HSE06-D3(BJ)": 3.49}}, {"state": "the path's start", "is": "a minimum", "energy_eV": -0.67, "lengths_Å": {"H151–I157": 4.6, "Sn155–O114": 4.88, "O128–H151": 0.97, "H135–O128": 2.27, "Sn155–I157": 2.69, "O114–H135": 0.96}, "stiff_vibrations_per_cm": [3584, 3798], "bonded_neighbours_Å": {"O114": "H135 0.96, Al110 1.82, Al100 1.93", "O128": "H151 0.97, Al109 1.81, Al100 1.92", "H135": "O114 0.96", "H151": "O128 0.97", "Sn155": "I156 2.68, I159 2.68, I158 2.69, I157 2.69", "I157": "Sn155 2.69"}, "bader_charges_e": {"O114": -1.47, "O128": -1.52, "H135": 0.62, "H151": 0.68, "Sn155": 1.27, "I157": -0.3, "sum over the atoms from the gas": 0.06}, "gap_eV": {"r²SCAN+rVV10": 1.21, "HSE06-D3(BJ)": 2.19}, "dipole_e_Å": 0.86}, {"state": "saddle 1", "is": "a saddle", "energy_eV": 0.09, "lengths_Å": {"H151–I157": 3.43, "Sn155–O114": 2.77, "O128–H151": 0.98, "H135–O128": 1.82, "Sn155–I157": 2.72, "O114–H135": 0.97}, "angles_deg": {"O128–H151–I157": 105, "Sn155–I157–H151": 93, "I157–Sn155–O114": 84, "H135–O114–Sn155": 84}, "stiff_vibrations_per_cm": [3523, 3567], "bonded_neighbours_Å": {"O114": "H135 0.97, Al110 1.89", "O128": "H151 0.98, Al109 1.84, Al100 1.93", "H135": "O114 0.97", "H151": "O128 0.98", "Sn155": "I156 2.70, I158 2.71, I157 2.72, I159 2.76", "I157": "Sn155 2.72"}, "bader_charges_e": {"O114": -1.43, "O128": -1.51, "H135": 0.63, "H151": 0.67, "Sn155": 1.37, "I157": -0.31}, "gap_eV": {"r²SCAN+rVV10": 1.69, "HSE06-D3(BJ)": 2.36}, "dipole_e_Å": 0.03, "other_bonds_since_the_reactants": "Al100–O114 parted"}, {"state": "intermediate 1", "is": "a minimum", "energy_eV": -0.03, "lengths_Å": {"H151–I157": 4.12, "Sn155–O114": 2.2, "O128–H151": 0.98, "H135–O128": 1.83, "Sn155–I157": 2.76, "O114–H135": 0.98}, "other_bonds_since_the_reactants": "Al100–O114 parted"}, {"state": "intermediate 2", "is": "a minimum", "energy_eV": -0.35, "lengths_Å": {"H151–I157": 2.47, "Sn155–O114": 2.07, "O128–H151": 0.97, "H135–O128": 2.55, "Sn155–I157": 2.91, "O114–H135": 0.99}, "other_bonds_since_the_reactants": "Al100–O114 parted"}, {"state": "saddle 2", "is": "a saddle", "energy_eV": -0.17, "lengths_Å": {"H151–I157": 2.43, "Sn155–O114": 2.11, "O128–H151": 0.98, "H135–O128": 2.46, "Sn155–I157": 3.29, "O114–H135": 0.97}, "angles_deg": {"O128–H151–I157": 171, "Sn155–I157–H151": 82, "I157–Sn155–O114": 73, "H135–O114–Sn155": 109}, "stiff_vibrations_per_cm": [3411, 3544], "bonded_neighbours_Å": {"O114": "H135 0.97, Al110 1.90, Sn155 2.11", "O128": "H151 0.98, Al109 1.82, Al100 1.88", "H135": "O114 0.97", "H151": "O128 0.98", "Sn155": "O114 2.11, O129 2.32, I159 2.75, I156 2.79, I158 2.93, I157 3.29", "I157": "Sn155 3.29"}, "bader_charges_e": {"O114": -1.4, "O128": -1.52, "H135": 0.67, "H151": 0.64, "Sn155": 1.66, "I157": -0.61}, "gap_eV": {"r²SCAN+rVV10": 1.26, "HSE06-D3(BJ)": 1.87}, "dipole_e_Å": -0.65, "other_bonds_since_the_reactants": "O129–Sn155 formed, and Al100–O114 parted"}, {"state": "intermediate 3", "is": "a minimum", "energy_eV": -0.51, "lengths_Å": {"H151–I157": 2.53, "Sn155–O114": 2.09, "O128–H151": 0.98, "H135–O128": 2.53, "Sn155–I157": 4.95, "O114–H135": 0.98}, "other_bonds_since_the_reactants": "O129–Sn155 formed, and Al100–O114 parted"}, {"state": "intermediate 4", "is": "a minimum", "energy_eV": -0.49, "lengths_Å": {"H151–I157": 2.33, "Sn155–O114": 2.15, "O128–H151": 0.99, "H135–O128": 2.15, "Sn155–I157": 4.99, "O114–H135": 0.97}, "other_bonds_since_the_reactants": "O122–Sn155 and O129–Sn155 formed, and Al100–O114 parted"}, {"state": "saddle 3", "is": "a saddle", "energy_eV": 0.06, "lengths_Å": {"H151–I157": 2.33, "Sn155–O114": 2.07, "O128–H151": 1.02, "H135–O128": 1.15, "Sn155–I157": 5.35, "O114–H135": 1.29}, "angles_deg": {"O128–H151–I157": 164, "Sn155–I157–H151": 43, "I157–Sn155–O114": 68, "H135–O114–Sn155": 112}, "imaginary_wavenumber_per_cm": 514, "stiff_vibrations_per_cm": [1383, 1731, 2827], "bonded_neighbours_Å": {"O114": "Al110 1.84, Al100 2.21, Sn155 2.07", "O128": "H151 1.02, H135 1.15, Al109 1.94, Al100 2.19", "H135": "O128 1.15", "H151": "O128 1.02", "Sn155": "O114 2.07, O129 2.27, I159 2.69, I156 2.75, I158 2.79", "I157": "none"}, "bader_charges_e": {"O114": -1.43, "O128": -1.46, "H135": 0.64, "H151": 0.62, "Sn155": 1.7, "I157": -0.71}, "gap_eV": {"r²SCAN+rVV10": 1.22, "HSE06-D3(BJ)": 1.82}, "dipole_e_Å": -0.77, "other_bonds_since_the_reactants": "O129–Sn155 formed"}, {"state": "intermediate 5", "is": "a minimum", "energy_eV": -0.03, "lengths_Å": {"H151–I157": 2.27, "Sn155–O114": 2.06, "O128–H151": 1.02, "H135–O128": 1.0, "Sn155–I157": 5.58, "O114–H135": 1.66}, "other_bonds_since_the_reactants": "O129–Sn155 formed, and Al100–O128 parted"}, {"state": "the path's end", "is": "no minimum, but the point to which the atoms were dragged", "energy_eV": -0.06, "lengths_Å": {"H151–I157": 1.62, "Sn155–O114": 1.99, "O128–H151": 2.84, "H135–O128": 0.97, "Sn155–I157": 5.56, "O114–H135": 2.77}, "other_bonds_since_the_reactants": "O122–Sn155 and O129–Sn155 formed"}, {"state": "the surface after the step", "is": "a minimum", "lengths_Å": {"Sn155–O114": 1.99, "H135–O128": 0.97, "O114–H135": 2.77}, "stiff_vibrations_per_cm": [3620], "bonded_neighbours_Å": {"O114": "Al110 1.82, Al100 2.02, Sn155 1.99", "O128": "H135 0.97, Al109 1.81, Al100 1.88", "H135": "O128 0.97", "Sn155": "O114 1.99, O129 2.27, O122 2.44, I156 2.76, I159 2.79, I158 2.83"}, "bader_charges_e": {"O114": -1.45, "O128": -1.52, "H135": 0.68, "Sn155": 1.83}, "gap_eV": {"r²SCAN+rVV10": 2.5, "HSE06-D3(BJ)": 3.21}, "band_edges_from_the_vacuum_eV": {"r²SCAN+rVV10": {"highest_filled": -6.57, "lowest_empty": -4.07}, "HSE06-D3(BJ)": {"highest_filled": -7.05, "lowest_empty": -3.85}}, "dipole_e_Å": -0.15, "other_bonds_since_the_reactants": "O122–Sn155 and O129–Sn155 formed"}, {"state": "the leaving gas", "is": "a molecule of HI", "lengths_Å": {"H151–I157": 1.61}, "stiff_vibrations_per_cm": [2342], "bonded_neighbours_Å": {"H151": "I157 1.61", "I157": "H151 1.61"}, "bader_charges_e": {"H151": -0.04, "I157": 0.04}, "homo_lumo_gap_eV": {"r²SCAN+rVV10": 5.61, "HSE06-D3(BJ)": 6.2}}]}, "structures": {"about": "Positions in Å of the reacting groups and the atoms that hold them, with the vacuum along +z. The slab is periodic in its plane, so two bonded atoms may be printed a cell apart. The minima and saddles are r²SCAN+rVV10's.", "the path's start": "Al100 1.80 5.18 11.38; Al109 3.57 3.13 11.72; Al110 2.67 7.80 11.71; O114 1.55 6.66 12.59; O122 -0.28 8.88 12.55; O128 3.17 4.65 12.62; O129 2.27 9.31 12.64; H135 1.94 6.38 13.42; H151 3.92 5.27 12.65; Sn155 2.13 8.97 16.84; I156 0.27 7.35 15.81; I157 4.61 8.22 16.11; I158 1.67 11.51 16.09; I159 2.02 8.87 19.52", "saddle 1": "Al100 1.80 5.10 11.24; Al109 3.59 3.12 11.71; Al110 2.66 7.80 11.84; O114 1.74 6.85 13.19; O122 -0.27 8.87 12.56; O128 3.16 4.69 12.56; O129 2.29 9.39 12.60; H135 2.29 6.07 13.38; H151 3.95 5.26 12.54; Sn155 1.70 7.11 15.95; I156 -0.21 5.21 15.76; I157 4.31 6.39 15.76; I158 0.93 9.71 15.78; I159 1.72 7.13 18.71", "saddle 2": "Al100 1.81 5.07 11.21; Al109 3.61 3.13 11.71; Al110 2.72 7.76 11.71; O114 1.65 7.03 13.10; O122 -0.29 8.94 12.58; O128 3.17 4.72 12.46; O129 2.37 9.28 12.76; H135 1.38 6.14 13.39; H151 3.00 4.74 13.43; Sn155 2.15 8.18 14.79; I156 -0.41 7.94 15.87; I157 2.29 5.04 15.73; I158 2.03 10.95 15.72; I159 4.72 8.13 15.78", "saddle 3": "Al100 1.70 5.13 11.25; Al109 3.60 3.13 11.70; Al110 2.79 7.72 11.67; O114 1.85 6.66 12.85; O122 -0.26 8.89 12.63; O128 3.20 4.68 12.79; O129 2.33 9.19 12.75; H135 2.68 5.69 13.01; H151 3.18 4.25 13.71; Sn155 1.75 7.88 14.52; I156 0.17 6.03 15.79; I157 3.76 3.04 15.62; I158 0.58 10.09 15.76; I159 4.11 7.80 15.82", "the surface after the step": "Al100 1.78 5.19 11.45; Al109 3.57 3.14 11.73; Al110 2.72 7.75 11.66; O114 1.56 6.78 12.67; O122 -0.28 8.95 12.76; O128 3.16 4.66 12.61; O129 2.28 9.25 12.70; H135 3.89 5.29 12.68; Sn155 1.32 7.93 14.29; I156 -0.33 6.26 15.75; I158 0.64 10.23 15.78; I159 3.65 7.55 15.78"}, "notes_on_the_results": {"doubts": ["This path's product lies 0.7 eV above the lowest that was found in r²SCAN+rVV10, so the rise to it is this path's alone, and the step's may be far lower."]}, "run_times": ["search for the step's paths with the learned potential PET-MAD and D3(BJ) (159 atoms): 13,498 s on 16 vCPUs (AMD EPYC).", "first guesses at the step's saddles with the learned potential PET-MAD and D3(BJ) (159 atoms): 543 s on 16 vCPUs (AMD EPYC).", "searches for saddles and their ends with a learned potential, and not DFT, 3 runs (159 atoms): 31 to 647 s each on one shared H100.", "turning groups about their bonds, with no energies: 4 s on 4 vCPUs (AMD EPYC).", "relaxations with a learned potential, and not DFT, 2 runs (157 to 159 atoms): 37 to 52 s each on one shared H100.", "checks of the proposed structures with the learned potential PET-MAD and D3(BJ), 2 runs (159 atoms): 35 to 608 s each on 8 vCPUs (Intel Xeon).", "r²SCAN+rVV10 relaxation in VASP, with the learned potential PET-MAD choosing the steps, 11 runs (154 to 159 atoms): 475 to 2,082 s each on 32 vCPUs (AMD EPYC, Intel Xeon).", "r²SCAN+rVV10 single point in VASP, after a rough start in RPBE, 22 runs (154 to 159 atoms): 340 to 4,205 s each on 32 vCPUs (AMD EPYC, Intel Xeon).", "r²SCAN+rVV10 relaxation of a molecule in VASP, with the learned potential PET-MAD choosing the steps, 2 runs (2 to 5 atoms): 69 to 139 s each on 8 vCPUs (AMD EPYC).", "r²SCAN+rVV10 single point of a molecule in VASP, after a rough start in RPBE, 2 runs (2 to 5 atoms): 108 to 830 s each on 8 vCPUs (AMD EPYC).", "r²SCAN+rVV10 search for saddles and their ends in VASP, with the learned potential PET-MAD choosing the steps (159 atoms): 56,958 s on 32 vCPUs (AMD EPYC).", "search for the lowest product with the learned potential PET-MAD and D3(BJ) (159 atoms): 675 s on 16 vCPUs (AMD EPYC).", "relaxations with the learned potential PET-MAD and D3(BJ) (157 atoms): 206 s on 16 vCPUs (AMD EPYC).", "r²SCAN+rVV10 relaxation in VASP, by a preconditioned L-BFGS (157 atoms): 1,063 s on 32 vCPUs (Intel Xeon).", "rev-vdW-DF2 single point in VASP, after a rough start in RPBE, 7 runs (154 to 159 atoms): 317 to 1,080 s each on 16 vCPUs (AMD EPYC, Intel Xeon).", "RPBE single point in VASP, after a rough start in RPBE, 7 runs (154 to 159 atoms): 248 to 672 s each on 16 vCPUs (AMD EPYC, Intel Xeon).", "HSE06-D3(BJ) single point in VASP, after a rough start in RPBE, 7 runs (154 to 159 atoms): 426 to 4,183 s each on 32 vCPUs (AMD EPYC, Intel Xeon).", "rev-vdW-DF2 single point of a molecule in VASP, after a rough start in RPBE, 2 runs (2 to 5 atoms): 31 to 1,281 s each on 8 vCPUs (AMD EPYC).", "RPBE single point of a molecule in VASP, after a rough start in RPBE, 2 runs (2 to 5 atoms): 13 to 624 s each on 8 vCPUs (AMD EPYC, Intel Xeon).", "HSE06-D3(BJ) single point of a molecule in VASP, after a rough start in RPBE, 2 runs (2 to 5 atoms): 24 to 510 s each on 8 vCPUs (AMD EPYC).", "r²SCAN+rVV10 force constants by finite differences in VASP, 6 runs (154 to 159 atoms): 3,928 to 8,384 s each on 32 vCPUs (AMD EPYC, Intel Xeon).", "r²SCAN+rVV10 force constants by finite differences in VASP, 2 runs (2 to 5 atoms): 219 to 1,352 s each on 8 vCPUs (AMD EPYC)."]}